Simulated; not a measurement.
{"formula": "CaMn2O4", "space_group": "P2_1/m", "property": "band gap", "method": {"name": "HSE06, without phonons or spin–orbit coupling", "program": "dft", "known_error": "In our tests on 44 magnetic insulators of 3d metals, HSE06 missed the measured gap, mostly an edge of absorption, by 0.7 eV on average, and was usually too wide."}, "notes": ["Whether the gap is direct is judged in the zone of the magnetic cell, which is twice as large as the crystal's primitive cell and folds its bands.", "Excitations within a partly filled d shell can absorb light far below this gap.", "The remaining notes are on the crystal's structure and ground state.", "r²SCAN+U can choose the wrong magnetic order, or give one to a crystal that really has none."], "structure": {"cell": {"a": 5.09, "b": 11.07, "c": 6.188, "beta": 96.24}, "sites": [["Ca", "2e", 0.1324, 0.25, 0.2802], ["Ca", "2e", 0.4986, 0.25, 0.8056], ["Mn", "2a", 0, 0, 0], ["Mn", "2c", 0, 0, 0.5], ["Mn", "4f", 0.4999, 0.0139, 0.2572], ["O", "4f", 0.1729, 0.5983, 0.7259], ["O", "4f", 0.2015, 0.5909, 0.2204], ["O", "4f", 0.3089, 0.1101, 0.0375], ["O", "4f", 0.3164, 0.1014, 0.5367]], "relaxed_in": "r²SCAN+U (U = 1.7 eV on Mn)", "starting_structure": "a calculated one from the Materials Project"}, "values": {"band_gap_eV": 3.32, "gap_type": "indirect, but nearly direct", "least_direct_gap_eV": 3.34, "sizes_of_the_largest_moments_within_atomic_spheres_μB": {"Mn": 3.3}}, "measured": ["Measured on CaMn2O4 (orthorhombic, Pbcm): ordered moment 3.6 μB (for Mn, 4.2 K)."], "ground_state": {"method": "r²SCAN+U", "program": "dft", "energy_above_hull_meV_per_atom": 41, "band_gap_eV": 1.84, "magnetic_order": "antiferromagnetic"}, "notes_on_the_results": {"notes": ["The remaining notes are on the crystal's structure and ground state.", "The crystal's relaxation began in space group P-1 with 28 atoms in the primitive cell, and ended within 0.03 Å of the higher symmetry of space group P2_1/m.", "The crystal lies 41 meV per atom above another structure of this formula, a measured one (COD 9012372) in space group Pbcm."]}, "run_times": {"this_property": ["HSE06 single point with band energies (56 atoms, 12 k-points, bands at 7 k-points, spin-polarised): 76 s on 32 vCPUs (AMD EPYC)."]}}